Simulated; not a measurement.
{"formula": "Ni8RuPt2", "space_group": "P-1", "property": "relaxed structure and formation energy", "method": {"name": "r²SCAN", "program": "dft", "known_error": "On magnetic metals in our tests, it missed measured formation enthalpies by 0.08 eV per atom and volumes by 2% on average. Its competing phases and elements may have used any of our builds. Put on one zero, their energies agreed within 0.13 meV per atom in nine of ten, but about one magnetic run in fifty ended in another state."}, "notes": ["A learned potential took the relaxation's first steps, and DFT finished it. No distortion of lower symmetry was looked for, except any that an order of spins or orbitals brings, so the crystal may be unstable against one.", "The values with spin–orbit coupling rest on a further run, with no atom moved and the spins started along c. All the others leave it out.", "The hull is built from a list of measured and predicted phases of these elements, in the same method. Most of those were relaxed by a learned potential and then loosely by DFT, which in a few left the potential's cell as it was.", "In our tests the cohesive energies of 22 transition metals missed by 0.4 eV per atom on average, and a compound carries its elements' errors in proportion.", "The states at the Fermi level are averaged over about 0.1 eV.", "A label such as Ni1 counts that element's sites, in the structure's order.", "The formation energy is relative to ferromagnetic fcc Ni, hcp Ru and fcc Pt.", "Our list of phases has no other structure of this formula, so none was compared.", "The magnetic orders were compared without spin–orbit coupling, which is strong on Ru, and can change which is lowest.", "r²SCAN can give a metal moments that are too large, or that the real one lacks, and can choose the wrong order."], "values": {"formation_energy_eV_per_atom": -0.016, "energy_above_hull_meV_per_atom": 49, "cohesive_energy_eV_per_atom": 5.0, "band_gap_eV": 0.0, "states_at_fermi_level_per_eV_per_atom": 0.99, "unenhanced_sommerfeld_coefficient_mJ_per_K2_per_mol_of_atoms": 2.33, "density_g_per_cm3": 12.22, "volume_Å3_per_atom": 11.87, "magnetic_order": "ferromagnetic", "kind_of_order_is_decided_in_this_method": true, "net_moment_μB_per_formula_unit": 8.64, "formation_energy_with_spin_orbit_eV_per_atom": -0.015, "band_gap_with_spin_orbit_eV": 0.0, "states_at_fermi_level_with_spin_orbit_per_eV_per_atom": 1.01, "dimensions_of_bonding": 3, "is_polar": false, "nearest_neighbours_Å": {"Ni–Ni": 2.47, "Ni–Pt": 2.54, "Ni–Ru": 2.54}, "neighbours": {"Ni1": "8 Ni at 2.52 to 2.60 Å, 2 Pt at 2.54 and 2.58 Å and 2 Ru at 2.54 and 2.57 Å [cuboctahedron]", "Ni2": "8 Ni at 2.50 to 2.60 Å, 3 Pt (1 at 2.54, 1 at 2.56 and 1 at 2.59 Å) and 1 Ru at 2.56 Å [cuboctahedron]", "Ni3": "9 Ni at 2.47 to 2.62 Å and 3 Pt (1 at 2.54 and 2 at 2.57 Å) [cuboctahedron]", "Ni4": "3 Pt (1 at 2.54, 1 at 2.58 and 1 at 2.59 Å), 7 Ni at 2.54 to 2.60 Å and 2 Ru at 2.56 and 2.57 Å [cuboctahedron]", "Ru": "10 Ni (2 at 2.54, 4 at 2.56 and 4 at 2.57 Å) and 2 Pt at 2.62 Å [cuboctahedron]", "Pt": "11 Ni at 2.54 to 2.59 Å and 1 Ru at 2.62 Å [cuboctahedron]"}, "shortest_distances_of_other_pairs_Å": {"Pt–Pt": 3.58}, "lowest_mixture_of_other_formulas": [{"formula": "Ni3Pt", "space_group": "Pm-3m", "share_of_atoms": 0.727, "formation_energy_eV_per_atom": -0.09, "structure_is_from": "the Materials Project"}, {"formula": "Ni", "share_of_atoms": 0.182}, {"formula": "Ru", "share_of_atoms": 0.091}], "energy_above_that_mixture_meV_per_atom": 49}, "structure": {"cell": {"a": 4.428, "b": 4.427, "c": 6.796, "alpha": 96.38, "beta": 90.71, "gamma": 99.25}, "sites": [["Ni", "2i", 0.0895, 0.5423, 0.1819], ["Ni", "2i", 0.1803, 0.0982, 0.3642], ["Ni", "2i", 0.2625, 0.6325, 0.5459], ["Ni", "2i", 0.4553, 0.7251, 0.9067], ["Ru", "1a", 0, 0, 0], ["Pt", "2i", 0.3702, 0.185, 0.7234]], "relaxed_in": "r²SCAN", "before_relaxation": {"source": "a calculated one from the Alexandria database", "space_group": "P-1", "cell": {"a": 4.459, "b": 4.467, "c": 6.854, "alpha": 96.37, "beta": 90.84, "gamma": 99.26}, "sites": [["Ni", "2i", 0.0898, 0.5416, 0.1795], ["Ni", "2i", 0.1817, 0.0984, 0.3621], ["Ni", "2i", 0.2633, 0.6332, 0.5451], ["Ni", "2i", 0.4551, 0.7269, 0.9077], ["Ru", "1a", 0, 0, 0], ["Pt", "2i", 0.3673, 0.184, 0.723]]}}, "run_times": {"relaxation_and_ground_state": ["The learned potential PET-OMat, first guess at the structure, which DFT may not use (11 atoms): 7 s on 4 vCPUs (Intel Xeon).", "r²SCAN single point (11 atoms, 75 k-points, spin-polarised): 16 s on 4 vCPUs (AMD EPYC).", "r²SCAN single point, 48 runs: from 7 s (11 atoms, 360 k-points, light settings) to 2.2 min (22 atoms, 196 k-points, spin-polarised, light settings) on 16 vCPUs, summing to 30 min.", "r²SCAN relaxation, 3 runs (spin-polarised): from 34 s (11 atoms, 324 k-points, 4 steps) to 2.0 min (11 atoms, 704 k-points, 4 steps) on 16 vCPUs, summing to 3.4 min.", "r²SCAN single point, 2 runs (22 atoms, spin-polarised, light settings): 1.8 min (180 k-points) and 2.4 min (189 k-points) on 16 vCPUs (AMD EPYC).", "r²SCAN single point (22 atoms, 180 k-points, spin-polarised, light settings): 5.5 min on 32 vCPUs (AMD EPYC).", "r²SCAN single point with band energies, 3 runs (11 atoms, 704 k-points, spin-polarised): from 56 s (bands at 288 k-points) to 73 s (bands at 289 k-points) on 16 vCPUs, summing to 3.3 min.", "r²SCAN single point with density of states (11 atoms, 168 k-points, 1,344-point k-mesh for the density of states, spin-polarised): 41 s on 16 vCPUs (Intel Xeon).", "r²SCAN+SOC single point with density of states (11 atoms, 168 k-points, 1,344-point k-mesh for the density of states): 2.7 min on 16 vCPUs (AMD EPYC).", "Together these used 15 vCPU-hours."]}}